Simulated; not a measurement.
{"formula": "VSe2", "space_group": "Cmce", "property": "magnetic ground state among collinear orders", "method": {"name": "r²SCAN+rVV10", "program": "dft", "known_error": "On insulators without a U in our tests, it told rightly whether a magnet has a net moment or is an antiferromagnet in 124 of 135, missed measured ordered moments by 0.4 μB on average, and gave an order to 9 of 22 that really have none. Its competing phases and elements may have used any of our builds. Put on one zero, their energies agreed within 0.13 meV per atom in nine of ten, but about one magnetic run in fifty ended in another state."}, "notes": ["The moments are spins alone, and a site's is that within a sphere whose radius is about 0.4 of its atom's shortest bond.", "A label such as Se1 counts that element's sites, in the structure's order.", "Without a U, the gap in r²SCAN+rVV10 of a compound with moments on an open d shell can be several times too narrow."], "caution": "Some of these results are doubtful; see the notes after them.", "structure": {"cell": {"a": 3.341, "b": 5.77, "c": 25.736}, "sites": [["V", "8f", 0, -0.0004, 0.124], ["Se", "8f", 0, 0.1668, 0.5626], ["Se", "8f", 0, 0.1668, 0.6855]], "relaxed_in": "r²SCAN+rVV10", "starting_structure": "a calculated one from the Alexandria database"}, "values": {"magnetic_order": "antiferromagnetic", "kind_of_order_is_decided_in_this_method": false, "net_moment_μB_per_formula_unit": 0.0, "site_moments_μB": {"V": [1.05, -1.05], "Se1": [0.09, -0.09], "Se2": [0.09, -0.09]}, "list_of_orders": [{"order": "the ground state's order (spins opposed in none of the V–V pairs at 3.34 Å, all at 6.38 Å, none at 6.67 Å and all at 6.70 Å)", "energy_meV_per_magnetic_atom": -1.7}, {"order": "spins opposed in none of the V–V pairs at 3.34 Å, all at 6.38 Å, none at 6.67 Å and none at 6.70 Å", "energy_meV_per_magnetic_atom": -1.2}, {"order": "spins opposed in none of the V–V pairs at 3.34 Å, half at 6.38 Å, none at 6.67 Å and half at 6.70 Å", "energy_meV_per_magnetic_atom": -0.9}, {"order": "spins opposed in none of the V–V pairs at 3.34 Å, none at 6.38 Å, none at 6.67 Å and all at 6.70 Å", "energy_meV_per_magnetic_atom": -0.7}, {"order": "parallel spins", "energy_meV_per_magnetic_atom": 0}]}, "ground_state": {"method": "r²SCAN+rVV10", "program": "dft", "energy_above_hull_meV_per_atom": 8}, "notes_on_the_results": {"notes": ["By their coarse meshes of k-points, the list's energies can be several meV off.", "The magnetic order is undecided, since the lowest states are too close to rank with confidence. One of them has a net moment of 0.5 μB per formula unit, and the values are for another. Spins are parallel out to 5.78 Å, and opposed in all of the V–V pairs at 6.38 Å and in none at 6.67 Å. The spins form alternating (001) layers, 6.5 Å apart.", "This is the lowest state found from 19 collinear starts. The list's distances and energies, per V, are from rougher runs with fewer k-points, on the structure relaxed from parallel spins. With the full k-points, and relaxed only where that promised a gain, this state lies 1.7 meV per V below parallel spins. Relaxing this order promised next to no gain, so its structure is the one to which the parallel start relaxed. The gap depends on the order: in r²SCAN+rVV10 and on the same k-points, another state, with a net moment of 0.5 μB per formula unit, has a gap that is 0.09 eV narrower. In the rougher runs, an opposed order at −1.7 meV per V has a gap in r²SCAN+rVV10 that is 0.16 eV wider than parallel spins'. The list leaves out further states, from +49 up."]}}